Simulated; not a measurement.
{"formula": "Ba2Pt3O8", "space_group": "R-3m", "property": "Bader charges", "method": {"name": "r²SCAN, with Bader's analysis of the density", "program": "our DFT code", "known_error": "In our tests on over 100 crystals, our DFT code's and VASP's mean charges of an element differed by 0.01 e in the median, and by about 0.3 e at most, in perchlorates, where our DFT code's match a calculation with all the electrons."}, "notes": ["Sites are numbered by element in the order of the structure's list, and are given only where an element's atoms differ by 0.05 e or more.", "A Bader charge is not an oxidation state: in a salt it's usually smaller, and in an alloy it also counts how the atoms share the space.", "Our own script averages the atoms' charges, and gives any maximum of the density on a bond between two like atoms of a non-metal or metalloid to those atoms.", "The values leave out spin–orbit coupling."], "caution": "The crystal's structure or ground state is in some doubt; see the notes after the results.", "structure": {"cell": {"a": 6.393, "c": 17.169}, "sites": [["Ba", "6c", 0, 0, 0.3576], ["Pt", "9d", 0.5, 0, 0.5], ["O", "6c", 0, 0, 0.112], ["O", "18h", 0.1458, 0.8542, 0.2274]], "relaxed_in": "r²SCAN", "starting_structure": "a calculated one, made by putting other elements into a structure from the Materials Project or the Crystallography Open Database and relaxing it with the learned potential PET-OMat"}, "values": {"mean_charges_e": {"Ba": 1.61, "Pt": 1.56, "O": -0.99}, "charges_of_unlike_sites_e": {"O1": -0.84, "O2": -1.03}, "mean_basin_volumes_Å3": {"Ba": 25.6, "Pt": 14.1, "O": 13.2}}, "ground_state": {"method": "r²SCAN", "program": "our DFT code", "energy_above_hull_meV_per_atom": 60, "magnetic_order": "none"}, "notes_on_the_results": {"notes": ["The remaining notes are on the crystal's structure and ground state.", "Another structure of this formula, one from Alexandria in space group C2/m, lies 25 meV per atom below the crystal.", "In our tests on compounds of Rh, Ir, Pd, Pt or Au with oxygen or a halogen, so narrow a gap in r²SCAN was typically 45 to 65% narrower than HSE06's, which may itself be too wide."]}, "run_times": {"this_property": ["Our DFT code, r²SCAN single point with Bader charges (13 atoms, 6×6×6 k-mesh): 17 s on 4 vCPUs (AMD EPYC)."]}}